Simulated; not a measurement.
{"formula": "SrAu5Sn2", "space_group": "Immm", "property": "Bader charges", "method": {"name": "r²SCAN, with Bader's analysis of the density", "program": "our DFT code", "known_error": "In our tests on over 100 crystals, our DFT code's and VASP's mean charges of an element differed by 0.01 e in the median, and by about 0.3 e at most, in perchlorates, where our DFT code's match a calculation with all the electrons."}, "notes": ["Sites are numbered by element in the order of the structure's list, and are given only where an element's atoms differ by 0.05 e or more.", "A Bader charge is not an oxidation state: in a salt it's usually smaller, and in an alloy it also counts how the atoms share the space.", "Our own script averages the atoms' charges, and gives any maximum of the density on a bond between two like atoms of a non-metal or metalloid to those atoms.", "Electrons between the atoms, as in an electride, count as an atom's unless the density has a maximum there.", "The values leave out spin–orbit coupling."], "values": {"mean_charges_e": {"Sr": 1.49, "Au": -0.55, "Sn": 0.63}, "charges_of_unlike_sites_e": {"Au1": -0.34, "Au2": -0.61}, "mean_basin_volumes_Å3": {"Sr": 19.9, "Au": 24.0, "Sn": 21.0}}, "structure": {"cell": {"a": 4.409, "b": 7.331, "c": 11.266}, "sites": [["Sr", "2a", 0, 0, 0], ["Au", "2d", 0.5, 0, 0.5], ["Au", "8l", 0, 0.1937, 0.3741], ["Sn", "4j", 0.5, 0, 0.2547]], "relaxed_in": "r²SCAN", "starting_structure": "a calculated one from the Alexandria database"}, "ground_state": {"method": "r²SCAN", "program": "our DFT code", "energy_above_hull_meV_per_atom": 35, "magnetic_order": "none"}, "repeats": [{"of": "Bader's analysis", "report": ["The program critic2 divided VASP's r²SCAN density of our DFT code's structure among the atoms by Bader's method.", "Bader charges, in e, as each element's mean: Sr +1.49, Au −0.55 and Sn +0.64.", "Where an element's atoms differ, their charges by site are: Au1 −0.35 and Au2 −0.61."]}], "run_times": {"this_property": ["Our DFT code, r²SCAN single point with Bader charges (8 atoms, 540 k-points): 28 s on 4 vCPUs (AMD EPYC)."]}}